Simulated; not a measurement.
{"formula": "TlCeCoS3", "space_group": "P2_1/m", "property": "band gap", "method": {"name": "HSE06, without phonons or spin–orbit coupling", "program": "dft", "known_error": "In our tests on 44 magnetic insulators of 3d metals, HSE06 missed the measured gap, mostly an edge of absorption, by 0.7 eV on average, and was usually too wide."}, "notes": ["Whether the gap is direct is judged in the zone of the magnetic cell, which is twice as large as the crystal's primitive cell and folds its bands.", "Spin–orbit coupling, which is left out, may narrow this gap.", "In our tests on 202 insulators with thallium, it took 0.15 eV off the gap in the median, and up to 1.0.", "HSE06 can open a false gap in a magnetic chalcogenide, pnictide or intermetallic compound of V, Cr, Fe, Co or Ni that is really a metal, or make a real gap far too wide: in one of our tests three times the measured one.", "HSE06 with spin–orbit coupling isn't set up here for magnets.", "The remaining notes are on the crystal's structure and ground state.", "r²SCAN leaves the 4f electron of trivalent Ce at the Fermi level, which can make an insulator a metal. A partly filled 4f shell has several states in r²SCAN, and a calculation can end in one that is up to 0.1 eV per atom above the lowest.", "Without a U, r²SCAN+rVV10 can turn an insulating sulfide or selenide with moments into a metal, as r²SCAN did GaV₄S₈ in our tests, though most such metals had no gap in HSE06 either.", "r²SCAN+rVV10 can give a metal moments that are too large, or that the real one lacks, and can choose the wrong order."], "caution": "The crystal's structure or ground state is in some doubt; see the notes after the results.", "structure": {"cell": {"a": 8.764, "b": 4.014, "c": 8.969, "beta": 105.5}, "sites": [["Tl", "2e", 0.1865, 0.25, 0.2124], ["Ce", "2e", 0.6746, 0.25, 0.1643], ["Co", "2e", 0.0868, 0.25, 0.5786], ["S", "2e", 0.1158, 0.25, 0.8492], ["S", "2e", 0.5488, 0.25, 0.8416], ["S", "2e", 0.8186, 0.25, 0.4829]], "relaxed_in": "r²SCAN+rVV10", "starting_structure": "a calculated one from the Alexandria database"}, "values": {"band_gap_eV": 1.51, "gap_type": "indirect", "least_direct_gap_eV": 1.55, "band_gap_with_spin_orbit_eV": null}, "ground_state": {"method": "r²SCAN+rVV10", "program": "dft", "energy_above_hull_meV_per_atom": 70, "band_gap_eV": 0.0, "band_gap_with_spin_orbit_eV": 0.0, "magnetic_order": "antiferromagnetic"}, "notes_on_the_results": {"notes": ["The structure was relaxed as a metal's, since r²SCAN+rVV10 leaves it no gap.", "The remaining notes are on the crystal's structure and ground state.", "Spin–orbit coupling takes the ground state's density of states at the Fermi level from 0.92 to 1.15 per eV per atom. So large a change may come from a sharp peak, and is then unreliable."]}, "run_times": {"this_property": ["HSE06 single point with band energies (24 atoms, 18 k-points, bands at 11 k-points, spin-polarised): 2.0 h on 32 vCPUs (Intel Xeon)."]}}